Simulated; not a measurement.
{"series": "Core levels of the products of the adsorption of AlEt3 on β-Si₃N₄(0001)", "what_changes": "how the surface is ended", "about": "These values are gathered from the members' own records, and the series may have further members that aren't given here. A pair of members is compared in the methods that have both. The methods disagree on it if two put it in opposite orders, each by more than any stated margin, and it's otherwise too close to tell if one is within that margin. Signs are counted likewise. A percentage is null where the mean size is within the margin. Agreement between methods doesn't show that they're right.", "quantities": [{"quantity": "Al 2p3/2 binding energy from the clean face's vacuum level, in eV", "methods_and_checks": ["Plane-wave PAW DFT in VASP 6.6.1, as the difference of total energies with and without a core hole, corrected on a surface for the hole's periodic images. Each functional takes the same structure, which r²SCAN+rVV10 in our DFT code relaxed, mostly from a learned potential's proposal. Each element's binding energies are tied to one measured line, so the functionals' agreement on their size shows little, and it's their changes between members that test them. The runs have a frozen core, and on our test molecules r²SCAN's 2p shifts of Al, Si, P and S were on average 6 to 7% larger than all-electron PySCF's, by up to 0.6 eV, and some metals' were off by as large a share or more. A small shift whose initial- and final-state parts nearly cancel can be off by a larger one. A member with unlike atoms of an element gives the sort that its note names. Unless the quantity names an element, that atom can be of another element from one member to the next, as the one that binds comes first. Outside metals each face has its own zero, its vacuum level, so a change of binding energy between faces includes that of their potentials, and spectra wouldn't show it as it stands. Members can differ in their site and coverage, and their own records have the known errors."], "members": [{"member": "bare β-Si₃N₄(0001)", "note": "2p3/2 of Al, bonded to 3 N of the surface; its sort is unchecked against measurements", "r²SCAN": 80.29, "HSE06": 80.26, "PBEsol": 80.09}, {"member": "β-Si₃N₄(0001) with 6.0 F and 6.0 NH per nm²", "note": "2p3/2 of Al in C4H10Al, bonded to 2 C, and to 2 F of the surface; its sort is unchecked against measurements", "r²SCAN": 78.88, "HSE06": 78.87, "PBEsol": 78.75}], "agreement": {"margin": 0.1, "all methods": {"on_each_member's_sign": {"agree": 2, "disagree": 0}, "on_each_pair's_order": {"agree": 1, "disagree": 0}}, "HSE06 against r²SCAN": {"on_each_member's_sign": {"agree": 2, "disagree": 0}, "on_each_pair's_order": {"agree": 1, "disagree": 0}, "mean_difference": -0.02, "mean_absolute_difference_as_percent_of_the_mean_size": 0.0, "mean_absolute_difference_in_changes_between_members_as_percent_of_their_mean_size": 1.4}, "PBEsol against r²SCAN": {"on_each_member's_sign": {"agree": 2, "disagree": 0}, "on_each_pair's_order": {"agree": 1, "disagree": 0}, "mean_difference": -0.165, "mean_absolute_difference_as_percent_of_the_mean_size": 0.2, "mean_absolute_difference_in_changes_between_members_as_percent_of_their_mean_size": 5.0}}}, {"quantity": "shift from free AlEt3's Al bonded to 3 C, in eV", "methods_and_checks": ["Plane-wave PAW DFT in VASP 6.6.1, as the difference of total energies with and without a core hole, corrected on a surface for the hole's periodic images. Each functional takes the same structure, which r²SCAN+rVV10 in our DFT code relaxed, mostly from a learned potential's proposal. Each element's binding energies are tied to one measured line, so the functionals' agreement on their size shows little, and it's their changes between members that test them. The runs have a frozen core, and on our test molecules r²SCAN's 2p shifts of Al, Si, P and S were on average 6 to 7% larger than all-electron PySCF's, by up to 0.6 eV, and some metals' were off by as large a share or more. A small shift whose initial- and final-state parts nearly cancel can be off by a larger one. A member with unlike atoms of an element gives the sort that its note names. Unless the quantity names an element, that atom can be of another element from one member to the next, as the one that binds comes first. Outside metals each face has its own zero, its vacuum level, so a change of binding energy between faces includes that of their potentials, and spectra wouldn't show it as it stands. Members can differ in their site and coverage, and their own records have the known errors."], "members": [{"member": "bare β-Si₃N₄(0001)", "note": "2p3/2 of Al, bonded to 3 N of the surface; counted from free AlEt3's Al bonded to 3 C; its sort is unchecked against measurements", "r²SCAN": 1.38, "HSE06": 1.38, "PBEsol": 1.21}, {"member": "β-Si₃N₄(0001) with 6.0 F and 6.0 NH per nm²", "note": "2p3/2 of Al in C4H10Al, bonded to 2 C, and to 2 F of the surface; counted from free AlEt3's Al bonded to 3 C; its sort is unchecked against measurements", "r²SCAN": -0.02, "HSE06": -0.01, "PBEsol": -0.12}], "agreement": {"margin": 0.1, "all methods": {"on_each_member's_sign": {"agree": 1, "disagree": 0, "too_close_to_tell": 1}, "on_each_pair's_order": {"agree": 1, "disagree": 0}}, "HSE06 against r²SCAN": {"on_each_member's_sign": {"agree": 1, "disagree": 0, "too_close_to_tell": 1}, "on_each_pair's_order": {"agree": 1, "disagree": 0}, "mean_difference": 0.005, "mean_absolute_difference_as_percent_of_the_mean_size": 0.7, "mean_absolute_difference_in_changes_between_members_as_percent_of_their_mean_size": 0.7}, "PBEsol against r²SCAN": {"on_each_member's_sign": {"agree": 1, "disagree": 0, "too_close_to_tell": 1}, "on_each_pair's_order": {"agree": 1, "disagree": 0}, "mean_difference": -0.135, "mean_absolute_difference_as_percent_of_the_mean_size": 19.3, "mean_absolute_difference_in_changes_between_members_as_percent_of_their_mean_size": 5.0}}}, {"quantity": "C 1s binding energy from the clean face's vacuum level, in eV", "methods_and_checks": ["Plane-wave PAW DFT in VASP 6.6.1, as the difference of total energies with and without a core hole, corrected on a surface for the hole's periodic images. Each functional takes the same structure, which r²SCAN+rVV10 in our DFT code relaxed, mostly from a learned potential's proposal. Each element's binding energies are tied to one measured line, so the functionals' agreement on their size shows little, and it's their changes between members that test them. The runs have a frozen core, and on our test molecules r²SCAN's 2p shifts of Al, Si, P and S were on average 6 to 7% larger than all-electron PySCF's, by up to 0.6 eV, and some metals' were off by as large a share or more. A small shift whose initial- and final-state parts nearly cancel can be off by a larger one. A member with unlike atoms of an element gives the sort that its note names. Unless the quantity names an element, that atom can be of another element from one member to the next, as the one that binds comes first. Outside metals each face has its own zero, its vacuum level, so a change of binding energy between faces includes that of their potentials, and spectra wouldn't show it as it stands. Members can differ in their site and coverage, and their own records have the known errors."], "members": [{"member": "bare β-Si₃N₄(0001)", "note": "1s of C in C2H5, bonded to 2 H and C, and to Si of the surface; its sort is unchecked against measurements", "r²SCAN": 289.68, "HSE06": 289.71, "PBEsol": 289.78}, {"member": "β-Si₃N₄(0001) with 6.0 F and 6.0 NH per nm²", "note": "1s of C in C2H5, bonded to 2 H and C, and to Si of the surface; its sort is unchecked against measurements", "r²SCAN": 289.35, "HSE06": 289.42, "PBEsol": 289.42}], "agreement": {"margin": 0.1, "all methods": {"on_each_member's_sign": {"agree": 2, "disagree": 0}, "on_each_pair's_order": {"agree": 1, "disagree": 0}}, "HSE06 against r²SCAN": {"on_each_member's_sign": {"agree": 2, "disagree": 0}, "on_each_pair's_order": {"agree": 1, "disagree": 0}, "mean_difference": 0.05, "mean_absolute_difference_as_percent_of_the_mean_size": 0.0, "mean_absolute_difference_in_changes_between_members_as_percent_of_their_mean_size": 12.1}, "PBEsol against r²SCAN": {"on_each_member's_sign": {"agree": 2, "disagree": 0}, "on_each_pair's_order": {"agree": 1, "disagree": 0}, "mean_difference": 0.085, "mean_absolute_difference_as_percent_of_the_mean_size": 0.0, "mean_absolute_difference_in_changes_between_members_as_percent_of_their_mean_size": 9.1}}}, {"quantity": "shift from free AlEt3's C bonded to 2 H, C and Al, in eV", "methods_and_checks": ["Plane-wave PAW DFT in VASP 6.6.1, as the difference of total energies with and without a core hole, corrected on a surface for the hole's periodic images. Each functional takes the same structure, which r²SCAN+rVV10 in our DFT code relaxed, mostly from a learned potential's proposal. Each element's binding energies are tied to one measured line, so the functionals' agreement on their size shows little, and it's their changes between members that test them. The runs have a frozen core, and on our test molecules r²SCAN's 2p shifts of Al, Si, P and S were on average 6 to 7% larger than all-electron PySCF's, by up to 0.6 eV, and some metals' were off by as large a share or more. A small shift whose initial- and final-state parts nearly cancel can be off by a larger one. A member with unlike atoms of an element gives the sort that its note names. Unless the quantity names an element, that atom can be of another element from one member to the next, as the one that binds comes first. Outside metals each face has its own zero, its vacuum level, so a change of binding energy between faces includes that of their potentials, and spectra wouldn't show it as it stands. Members can differ in their site and coverage, and their own records have the known errors."], "members": [{"member": "bare β-Si₃N₄(0001)", "note": "1s of C in C2H5, bonded to 2 H and C, and to Si of the surface; counted from free AlEt3's C bonded to 2 H, C and Al; its sort is unchecked against measurements", "r²SCAN": 0.32, "HSE06": 0.32, "PBEsol": 0.3}, {"member": "β-Si₃N₄(0001) with 6.0 F and 6.0 NH per nm²", "note": "1s of C in C2H5, bonded to 2 H and C, and to Si of the surface; counted from free AlEt3's C bonded to 2 H, C and Al; its sort is unchecked against measurements", "r²SCAN": -0.01, "HSE06": 0.03, "PBEsol": -0.06}], "agreement": {"margin": 0.1, "all methods": {"on_each_member's_sign": {"agree": 1, "disagree": 0, "too_close_to_tell": 1}, "on_each_pair's_order": {"agree": 1, "disagree": 0}}, "HSE06 against r²SCAN": {"on_each_member's_sign": {"agree": 1, "disagree": 0, "too_close_to_tell": 1}, "on_each_pair's_order": {"agree": 1, "disagree": 0}, "mean_difference": 0.02, "mean_absolute_difference_as_percent_of_the_mean_size": 12.1, "mean_absolute_difference_in_changes_between_members_as_percent_of_their_mean_size": 12.1}, "PBEsol against r²SCAN": {"on_each_member's_sign": {"agree": 1, "disagree": 0, "too_close_to_tell": 1}, "on_each_pair's_order": {"agree": 1, "disagree": 0}, "mean_difference": -0.035, "mean_absolute_difference_as_percent_of_the_mean_size": 21.2, "mean_absolute_difference_in_changes_between_members_as_percent_of_their_mean_size": 9.1}}}, {"quantity": "shift from free AlEt3's C bonded to 3 H and C, in eV", "methods_and_checks": ["Plane-wave PAW DFT in VASP 6.6.1, as the difference of total energies with and without a core hole, corrected on a surface for the hole's periodic images. Each functional takes the same structure, which r²SCAN+rVV10 in our DFT code relaxed, mostly from a learned potential's proposal. Each element's binding energies are tied to one measured line, so the functionals' agreement on their size shows little, and it's their changes between members that test them. The runs have a frozen core, and on our test molecules r²SCAN's 2p shifts of Al, Si, P and S were on average 6 to 7% larger than all-electron PySCF's, by up to 0.6 eV, and some metals' were off by as large a share or more. A small shift whose initial- and final-state parts nearly cancel can be off by a larger one. A member with unlike atoms of an element gives the sort that its note names. Unless the quantity names an element, that atom can be of another element from one member to the next, as the one that binds comes first. Outside metals each face has its own zero, its vacuum level, so a change of binding energy between faces includes that of their potentials, and spectra wouldn't show it as it stands. Members can differ in their site and coverage, and their own records have the known errors."], "members": [{"member": "bare β-Si₃N₄(0001)", "note": "1s of C in C2H5, bonded to 3 H and C; counted from free AlEt3's C bonded to 3 H and C; its sort is unchecked against measurements", "r²SCAN": -0.57, "HSE06": -0.59, "PBEsol": -0.58}, {"member": "β-Si₃N₄(0001) with 6.0 F and 6.0 NH per nm²", "note": "1s of C in C2H5, bonded to 3 H and C; counted from free AlEt3's C bonded to 3 H and C; its sort is unchecked against measurements", "r²SCAN": -0.12, "HSE06": -0.09, "PBEsol": -0.16}], "agreement": {"margin": 0.1, "all methods": {"on_each_member's_sign": {"agree": 1, "disagree": 0, "too_close_to_tell": 1}, "on_each_pair's_order": {"agree": 1, "disagree": 0}}, "HSE06 against r²SCAN": {"on_each_member's_sign": {"agree": 1, "disagree": 0, "too_close_to_tell": 1}, "on_each_pair's_order": {"agree": 1, "disagree": 0}, "mean_difference": 0.005, "mean_absolute_difference_as_percent_of_the_mean_size": 7.2, "mean_absolute_difference_in_changes_between_members_as_percent_of_their_mean_size": 11.1}, "PBEsol against r²SCAN": {"on_each_member's_sign": {"agree": 2, "disagree": 0}, "on_each_pair's_order": {"agree": 1, "disagree": 0}, "mean_difference": -0.025, "mean_absolute_difference_as_percent_of_the_mean_size": 7.2, "mean_absolute_difference_in_changes_between_members_as_percent_of_their_mean_size": 6.7}}}, {"quantity": "shift from the substrate's own line, of a surface atom that the species has changed, in eV", "methods_and_checks": ["Plane-wave PAW DFT in VASP 6.6.1, as the difference of total energies with and without a core hole, corrected on a surface for the hole's periodic images. Each functional takes the same structure, which r²SCAN+rVV10 in our DFT code relaxed, mostly from a learned potential's proposal. Each element's binding energies are tied to one measured line, so the functionals' agreement on their size shows little, and it's their changes between members that test them. The runs have a frozen core, and on our test molecules r²SCAN's 2p shifts of Al, Si, P and S were on average 6 to 7% larger than all-electron PySCF's, by up to 0.6 eV, and some metals' were off by as large a share or more. A small shift whose initial- and final-state parts nearly cancel can be off by a larger one. A member with unlike atoms of an element gives the sort that its note names. Unless the quantity names an element, that atom can be of another element from one member to the next, as the one that binds comes first. Outside metals each face has its own zero, its vacuum level, so a change of binding energy between faces includes that of their potentials, and spectra wouldn't show it as it stands. Members can differ in their site and coverage, and their own records have the known errors."], "members": [{"member": "bare β-Si₃N₄(0001)", "note": "2p3/2 of surface Si bonded to 3 N, and to C of the species; its sort is unchecked against measurements", "r²SCAN": 0.15, "HSE06": 0.18, "PBEsol": 0.17}, {"member": "β-Si₃N₄(0001) with 6.0 F and 6.0 NH per nm²", "note": "2p3/2 of surface Si bonded to 3 N, and to C of the species; its sort is unchecked against measurements", "r²SCAN": -0.39, "HSE06": -0.39, "PBEsol": -0.34}], "agreement": {"margin": 0.1, "all methods": {"on_each_member's_sign": {"agree": 2, "disagree": 0}, "on_each_pair's_order": {"agree": 1, "disagree": 0}}, "HSE06 against r²SCAN": {"on_each_member's_sign": {"agree": 2, "disagree": 0}, "on_each_pair's_order": {"agree": 1, "disagree": 0}, "mean_difference": 0.015, "mean_absolute_difference_as_percent_of_the_mean_size": 5.6, "mean_absolute_difference_in_changes_between_members_as_percent_of_their_mean_size": 5.6}, "PBEsol against r²SCAN": {"on_each_member's_sign": {"agree": 2, "disagree": 0}, "on_each_pair's_order": {"agree": 1, "disagree": 0}, "mean_difference": 0.035, "mean_absolute_difference_as_percent_of_the_mean_size": 13.0, "mean_absolute_difference_in_changes_between_members_as_percent_of_their_mean_size": 5.6}}}]}